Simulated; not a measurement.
{"formula": "K2TbErTe4", "space_group": "P2/m", "property": "band gap", "method": {"name": "HSE06, without phonons or spin–orbit coupling, but for the values that name the coupling", "program": "our DFT code", "known_error": "In our tests on six semiconductors with 4f electrons in the core, HSE06's gap was narrower than the measured one, mostly an edge of absorption, by 0.35 eV on average and by up to 0.6."}, "notes": ["Real 4f levels can lie within the gap, and absorb light below it.", "Coordinates of k are in the reciprocal axes of the conventional cell.", "The remaining notes are on the crystal's structure and ground state.", "Tb and Er are calculated as trivalent, with their 4f electrons held in the core, so those moments and levels are left out. Their PAW files are pslibrary's, regenerated with an added f projector that was set by agreement with VASP.", "The ground state's values with spin–orbit coupling are our DFT code's without it, plus the changes that VASP finds in r²SCAN, since our DFT code can't add it with our PAW files that hold 4f electrons in the core."], "caution": "The crystal's structure or ground state is in some doubt; see the notes after the results.", "values": {"band_gap_eV": 1.91, "gap_type": "direct", "valence_top_at": "Γ", "conduction_bottom_at": "Γ", "least_direct_gap_eV": 1.91, "band_gap_with_spin_orbit_eV": 1.6, "least_direct_gap_with_spin_orbit_eV": 1.6}, "structure": {"cell": {"a": 7.7, "b": 4.444, "c": 8.496, "beta": 107.6}, "sites": [["K", "1a", 0, 0, 0], ["K", "1e", 0.5, 0.5, 0], ["Tb", "1f", 0, 0.5, 0.5], ["Er", "1g", 0.5, 0, 0.5], ["Te", "2m", 0.2401, 0, 0.7117], ["Te", "2n", 0.2658, 0.5, 0.2898]], "relaxed_in": "r²SCAN+rVV10", "starting_structure": "a calculated one from the Alexandria database"}, "ground_state": {"method": "r²SCAN+rVV10", "program": "our DFT code", "energy_above_hull_meV_per_atom": 0, "band_gap_eV": 1.55, "band_gap_with_spin_orbit_eV": 1.24, "magnetic_order_without_4f_moments": "none"}, "notes_on_the_results": {"notes": ["The conduction bands are as low at the zone-boundary point k = (0.5, 0.5, −0.5), to within 0.01 eV.", "The gap with spin–orbit coupling is HSE06's, less the 0.31 eV that the coupling takes from the gap in VASP's r²SCAN on this structure. That is only an estimate, and may be too wide, since VASP's band edges weren't searched for. The least direct gap with it is estimated in the same way. The coupling can't be added in our DFT code, since our PAW files with 4f electrons in the core are only scalar-relativistic.", "The remaining notes are on the crystal's structure and ground state.", "The ground state's band edges weren't searched for again with spin–orbit coupling, so its gap with that may be too wide."]}, "run_times": {"this_property": ["Our DFT code, HSE06 single point with band energies (8 atoms, 45 k-points, bands at 4 k-points): 3.3 min on 16 vCPUs (Intel Xeon)."]}}